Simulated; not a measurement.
{"formula": "Ba3ZrTa4O15", "space_group": "P4/mbm", "property": "band gap under pressure", "method": {"name": "r²SCAN, from cells of slightly less and more volume with the shape and atoms relaxed, at 0 K", "program": "dft", "known_error": "In our tests of r²SCAN on nine mostly stiff crystals without moments, the gap's dE/d ln V was on average 1.0 eV from the measured one and its dE/dP 7 meV per GPa, though a soft crystal's error per GPa can be many times that."}, "notes": ["The slopes leave out spin–orbit coupling, which can change them.", "The remaining notes are on the crystal's structure and ground state.", "The gap in r²SCAN is typically 20 to 30% too narrow, by our tests."], "caution": "Some of these results are doubtful; see the notes after them.", "values": {"gap_slope_with_pressure_meV_per_GPa": null, "gap_slope_with_log_volume_eV": null, "least_direct_gap_slope_with_log_volume_eV": null, "hydrostatic_bulk_modulus_GPa": null}, "structure": {"cell": {"a": 12.717, "c": 3.997}, "sites": [["Ba", "2a", 0, 0, 0], ["Ba", "4g", 0.1702, 0.6702, 0], ["Zr", "2c", 0, 0.5, 0.5], ["Ta", "8j", 0.0747, 0.2135, 0.5], ["O", "2d", 0, 0.5, 0], ["O", "4h", 0.2832, 0.7832, 0.5], ["O", "8i", 0.0822, 0.2044, 0], ["O", "8j", 0.0105, 0.6646, 0.5], ["O", "8j", 0.0659, 0.8617, 0.5]], "relaxed_in": "r²SCAN", "starting_structure": "a calculated one from the Materials Project"}, "ground_state": {"method": "r²SCAN", "program": "dft", "energy_above_hull_meV_per_atom": 21, "band_gap_eV": 2.75, "band_gap_with_spin_orbit_eV": 2.74, "magnetic_order": "none"}, "notes_on_the_results": {"notes": ["Under pressure the cell's shape doesn't follow smoothly, so the numbers that follow may be far off, and don't count as results. With 2% less and more volume (steps of 0.02 in ln V), and the shape and atoms relaxed, the pressure changes by +3.70 and −3.26 GPa, which is a bulk modulus of 174 GPa. Each 1% of volume changes a by 0.37% and c by 0.25%. The r²SCAN gap changes by −50 meV when squeezed and by +107 meV when stretched. Those make no single slope. The squeezed side alone gives a dE/d ln V of 2.49 eV and the stretched side 5.37, and neither counts as a result. The least direct gap changes by −50 meV when squeezed and by +108 meV when stretched. Those make no single slope. The squeezed side alone gives a dE/d ln V of 2.50 eV and the stretched side 5.40, and neither counts as a result.", "Its elastic constants didn't settle whether the structure is mechanically stable, and these results are for it with its symmetry kept.", "The remaining notes are on the crystal's structure and ground state.", "The crystal's relaxation began in space group P4bm with 46 atoms in the primitive cell, and ended within 0.03 Å of the higher symmetry of space group P4/mbm."]}, "run_times": {"this_property": ["r²SCAN relaxation in a fixed cell, 7 runs (46 atoms, 90 k-points): from 63 s (1 step) to 2.4 min (5 steps) on 16 vCPUs (Intel Xeon), summing to 13 min.", "r²SCAN single point with band energies, 3 runs (46 atoms, 16 k-points, bands at 14 k-points): 22 to 25 s each on 16 vCPUs (Intel Xeon), summing to 72 s.", "Together these used 3.7 vCPU-hours."]}}